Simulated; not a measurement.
{"formula": "CaAuAl3", "space_group": "I4mm", "property": "Mössbauer parameters", "of": {"nucleus": "197Au"}, "method": {"name": "r²SCAN", "program": "dft", "known_error": "Those of linear gold(I) were 11 to 38% too small, and those of square-planar gold(III) up to 1.9 mm/s off, most of all where the measured one is near zero."}, "notes": ["Spin–orbit coupling is left out, which can move the gradients at and beside Au. In our tests it moved some heavy elements' by next to nothing, and Bi's in Bi₂Se₃ by over half.", "The line was fitted to shifts from −1.47 to +2.45 mm/s, so one outside that range may be further off."], "values": {"sites": {"Au": {"isomer_shift_mm_per_s": null, "quadrupole_splitting_mm_per_s": -1.59, "Vzz_1e21_V_per_m2": -15.0, "asymmetry": 0, "Vzz_axis": "along c (towards a neighbouring Al)"}}}, "structure": {"cell": {"a": 4.182, "c": 11.517}, "sites": [["Ca", "2a", 0, 0, 0], ["Au", "2a", 0, 0, 0.3903], ["Al", "2a", 0, 0, 0.6095], ["Al", "4b", 0, 0.5, 0.2547]], "relaxed_in": "r²SCAN", "starting_structure": "a calculated one from the Materials Project"}, "ground_state": {"method": "r²SCAN", "program": "dft", "energy_above_hull_meV_per_atom": 0, "magnetic_order": "none"}, "notes_on_the_results": {"notes": ["The parameters are for atoms at rest. Velocities are for the γ ray of 77.3 keV. The splitting has the sign of eQVzz, for the ground level's tabulated quadrupole moment Q of +547 mb (Stone, IAEA, INDC(NDS)-0833, 2021).", "At Au the isomer shift comes out as +5.33 mm/s.", "At Au, a coarser mesh of k-points changes the quadrupole splitting by 0.10 mm/s.", "By Löwdin's projections in the DFT code, Au's d orbitals hold 9.57 electrons, and dxy + dx²−y² − (dxz + dyz)/2 − dz² is +0.02, with z along the axis of Vzz. These counts move charge from anions to cations, so they compare only between sites with like neighbours, and to about 0.03 electron. A positive imbalance makes Vzz more positive, but uneven p orbitals, which aren't counted, often outweigh it.", "The isomer shift is against a source in Pt, from the density at the nucleus by a straight line that is fitted to the measured shifts of 12 sites. It misses those by nearly a fifth of their range, so the shift isn't given as a value."]}, "run_times": {"this_property": ["r²SCAN single point with electric field gradients (5 atoms, 4,000 k-points): 44 s on 4 vCPUs (Intel Xeon).", "r²SCAN single point with electric field gradients on a coarser k-mesh as a check (5 atoms, 1,944 k-points): 31 s on 4 vCPUs (Intel Xeon).", "r²SCAN single point (5 atoms, 864 k-points): 12 s on 4 vCPUs (AMD EPYC).", "Together these used 5.8 vCPU-minutes."]}}